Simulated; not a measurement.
{"formula": "Ra2CaReO6", "space_group": "Fm-3m", "property": "band gap", "method": {"name": "HSE06, without phonons or spin–orbit coupling", "program": "dft", "known_error": "In our one test on a magnet of a 4d or 5d metal HSE06's gap was about 2 eV wider than the measured one, and in 44 magnetic insulators of 3d metals it missed by 0.7 eV on average."}, "notes": ["The least direct gap is taken within one spin.", "HSE06's band edges were sought on its k-mesh, at points where the ground state's bands lie at or near their edges, and where its own levels pointed to a narrower gap. So a place that symmetry doesn't fix is usually taken from those bands, and is only rough.", "HSE06 with spin–orbit coupling isn't set up here for magnets.", "Spin–orbit coupling, which is left out, may change this gap.", "An atomic sphere holds only a third to three quarters of a 4d or 5d ion's spin.", "Coordinates of k are in the reciprocal axes of the conventional cell.", "The remaining notes are on the crystal's structure and ground state.", "Nearly all the compounds of Ra from which the hull is built are copies of like elements' compounds, so a missing competing phase is likelier than usual.", "Without a U, r²SCAN can turn an insulating oxide or halide with moments into a metal.", "The magnetic orders were compared without spin–orbit coupling, which is strong on Re, and can change which is lowest.", "r²SCAN can give a metal moments that are too large, or that the real one lacks, and can choose the wrong order."], "caution": "Some of these results are doubtful; see the notes after them.", "values": {"band_gap_eV": 1.13, "gap_type": "between opposite spins", "valence_top_at": "L", "conduction_bottom_at": "X", "least_direct_gap_eV": 1.22, "least_direct_gap_at": "near k = (0.47, 0.2, 0.2)", "band_gap_with_spin_orbit_eV": null, "sizes_of_the_largest_moments_within_atomic_spheres_μB": {"Re": 0.45}}, "structure": {"cell": {"a": 8.472}, "sites": [["Ra", "8c", 0.25, 0.25, 0.25], ["Ca", "4a", 0, 0, 0], ["Re", "4b", 0.5, 0.5, 0.5], ["O", "24e", 0.2728, 0, 0]], "relaxed_in": "r²SCAN", "starting_structure": "a guess, made by putting other elements into another crystal's structure, with its cell estimated from like compounds, by learned potentials and a fit to DFT's volumes"}, "ground_state": {"method": "r²SCAN", "program": "dft", "energy_above_hull_meV_per_atom": 0, "band_gap_eV": 0.0, "band_gap_with_spin_orbit_eV": 0.0, "magnetic_order": "ferromagnetic"}, "notes_on_the_results": {"notes": ["The valence top is in the majority spin, and the conduction bottom in the other.", "HSE06's state is the lower of two that were found with the d or f orbitals filled differently, by 25 meV per atom.", "HSE06 can hold up moments and open a false gap in a compound of a 4d or 5d metal that is really a metal, as many ruthenates and molybdates are.", "The structure was relaxed as a metal's, since r²SCAN leaves it no gap.", "The remaining notes are on the crystal's structure and ground state.", "The Re ions lie on a symmetry axis and, by a rough count from the net moment, may have their d level partly filled. Uniform strains that split it led to no clearly lower state, but no run started from a Jahn–Teller distortion that alternates from ion to ion. So r²SCAN could have missed a gap that needs such a distortion, or an order of the orbitals or charges."]}, "run_times": {"this_property": ["HSE06 single point with band energies (10 atoms, 5×5×5 k-mesh, bands at 6 k-points, spin-polarised): 9.1 min on 32 vCPUs (Intel Xeon).", "PBEsol+U single point, 4 runs (10 atoms, 16 k-points, spin-polarised): 8 to 25 s each on 4 vCPUs (Intel Xeon), summing to 52 s.", "PBEsol+U search for the lowest filling of the orbitals (10 atoms, 16 k-points, spin-polarised, light settings): 63 s on 4 vCPUs (Intel Xeon).", "HSE06 single point with band energies, 3 runs (10 atoms, 5×5×5 k-mesh, spin-polarised): from 35 s (bands at 15 k-points) to 44 s (bands at 6 k-points) on 32 vCPUs (Intel Xeon), summing to 2.0 min.", "Together these used 6.0 vCPU-hours."]}}